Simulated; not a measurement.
{"formula": "Ta4Pt5Sn5", "space_group": "I-4", "property": "relaxed structure and formation energy", "method": {"name": "r²SCAN", "program": "dft", "known_error": "On alloys and other crystals with few anions or none in our tests, it missed measured formation enthalpies by 0.05 eV per atom and volumes by 1.5% on average. Its competing phases and elements may have used any of our builds. Put on one zero, their energies agreed within 0.13 meV per atom in nine of ten, but about one magnetic run in fifty ended in another state."}, "notes": ["A learned potential took the relaxation's first steps, and DFT finished it. No distortion of lower symmetry was looked for, except any that an order of spins or orbitals brings, so the crystal may be unstable against one.", "The values with spin–orbit coupling rest on a further run, with no atom moved. All the others leave it out.", "The hull is built from a list of measured and predicted phases of these elements, in the same method. Most of those were relaxed by a learned potential and then loosely by DFT, which in a few left the potential's cell as it was.", "In our tests the cohesive energies of 22 transition metals missed by 0.4 eV per atom on average, and a compound carries its elements' errors in proportion.", "A label such as Pt1 counts that element's sites, in the structure's order.", "The formation energy is relative to bcc Ta, fcc Pt and grey Sn.", "Our list of phases has no other structure of this formula, so none was compared.", "In an intermetallic compound, boride, carbide or silicide of a transition metal, the gap in r²SCAN can be too wide as well as too narrow."], "structure": {"cell": {"a": 9.814, "c": 6.241}, "sites": [["Ta", "8g", 0.0986, 0.1989, 0.2531], ["Pt", "2a", 0, 0, 0], ["Pt", "8g", 0.1087, 0.7154, 0.4742], ["Sn", "2c", 0, 0.5, 0.25], ["Sn", "8g", 0.0867, 0.2209, 0.7592]], "relaxed_in": "r²SCAN", "before_relaxation": {"source": "a calculated one from the Open Quantum Materials Database", "space_group": "I-4", "cell": {"a": 9.865, "c": 6.267}, "sites": [["Ta", "8g", 0.0988, 0.1989, 0.2529], ["Pt", "2a", 0, 0, 0], ["Pt", "8g", 0.108, 0.7156, 0.4746], ["Sn", "2c", 0, 0.5, 0.25], ["Sn", "8g", 0.0868, 0.2208, 0.76]]}}, "values": {"formation_energy_eV_per_atom": -0.567, "energy_above_hull_meV_per_atom": 0, "cohesive_energy_eV_per_atom": 6.03, "band_gap_eV": 1.18, "gap_is_direct": false, "least_direct_gap_eV": 1.58, "density_g_per_cm3": 12.67, "volume_Å3_per_atom": 21.47, "magnetic_order": "none", "formation_energy_with_spin_orbit_eV_per_atom": -0.571, "band_gap_with_spin_orbit_eV": 1.13, "least_direct_gap_with_spin_orbit_eV": 1.51, "dimensions_of_bonding": 3, "is_polar": false, "nearest_neighbours_Å": {"Ta–Pt": 2.6, "Pt–Sn": 2.67}, "neighbours": {"Ta": "4 Pt at 2.60 to 2.69 Å and 6 Sn at 3.05 to 3.32 Å", "Pt1": "4 Ta at 2.69 Å and 4 Sn at 2.77 Å", "Pt2": "3 Ta (1 at 2.60, 1 at 2.63 and 1 at 2.65 Å) and 4 Sn at 2.67 to 2.75 Å", "Sn1": "4 Pt at 2.75 Å and 4 Ta at 3.11 Å", "Sn2": "4 Pt at 2.67 to 2.77 Å and 5 Ta at 3.05 to 3.32 Å"}, "lowest_mixture_of_other_formulas": [{"formula": "Pt2Sn3", "space_group": "P6_3/mmc", "share_of_atoms": 0.595, "formation_energy_eV_per_atom": -0.511, "structure_is_from": "the Materials Project"}, {"formula": "Ta3Pt", "space_group": "Pm-3n", "share_of_atoms": 0.333, "formation_energy_eV_per_atom": -0.46, "structure_is_by_analogy": true}, {"formula": "TaPt", "space_group": "P4/mmm", "share_of_atoms": 0.071, "formation_energy_eV_per_atom": -0.69, "structure_is_by_analogy": true}], "energy_above_that_mixture_meV_per_atom": -60}, "notes_on_the_results": {"notes": ["The relaxed crystal is itself among the listed phases, one from OQMD.", "No moments survive from a start with parallel spins.", "The band gap is indirect, from the zone-boundary point k = (0.5, 0, 0.5) to the zone-boundary point k = (0.5, 0.5, 0). The least direct gap lies at the zone-boundary point k = (0.5, 0, 0.5). Here k is in the reciprocal axes of the conventional cell."]}, "run_times": {"relaxation_and_ground_state": ["The learned potential PET-MAD, first guess at the structure, which DFT may not use (14 atoms): 15 s on 4 vCPUs (AMD EPYC).", "r²SCAN single point, 3 runs (14 atoms): from 12 s (24 k-points) to 42 s (160 k-points) on 4 vCPUs (Intel Xeon), summing to 82 s.", "r²SCAN relaxation (14 atoms, 32 k-points, 5 steps): 28 s on 4 vCPUs (Intel Xeon).", "r²SCAN single point with band energies, 2 runs (14 atoms, 32 k-points): 32 s (bands at 35 k-points) and 35 s (bands at 46 k-points) on 4 vCPUs (Intel Xeon).", "r²SCAN single point with band energies (14 atoms, 32 k-points, bands at 57 k-points): 22 s on 16 vCPUs (Intel Xeon).", "r²SCAN+SOC single point with band energies (14 atoms, 24 k-points, bands at 9 k-points): 25 s on 16 vCPUs (Intel Xeon).", "Together these used 25 vCPU-minutes."]}}